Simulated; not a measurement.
{"formula": "Nb4MnPt5", "space_group": "P4/mmm", "property": "relaxed structure and formation energy", "method": {"name": "r²SCAN", "program": "dft", "known_error": "On magnetic metals in our tests, it missed measured formation enthalpies by 0.08 eV per atom and volumes by 2% on average. Its competing phases and elements may have used any of our builds. Put on one zero, their energies agreed within 0.13 meV per atom in nine of ten, but about one magnetic run in fifty ended in another state."}, "notes": ["A learned potential took the relaxation's first steps, and DFT finished it. No distortion of lower symmetry was looked for, except any that an order of spins or orbitals brings, so the crystal may be unstable against one.", "The values with spin–orbit coupling rest on a further run, with no atom moved and the spins started along c. All the others leave it out.", "The hull is built from a list of measured and predicted phases of these elements, in the same method. Most of those were relaxed by a learned potential and then loosely by DFT, which in a few left the potential's cell as it was.", "In our tests the cohesive energies of 22 transition metals missed by 0.4 eV per atom on average, and a compound carries its elements' errors in proportion.", "The states at the Fermi level are averaged over about 0.1 eV.", "A label such as Nb1 counts that element's sites, in the structure's order.", "The formation energy is relative to bcc Nb, antiferromagnetic δ-Mn (lower in r²SCAN than its usual form) and fcc Pt.", "Our list of phases has no other structure of this formula, so none was compared.", "r²SCAN can give a metal moments that are too large, or that the real one lacks, and can choose the wrong order."], "values": {"formation_energy_eV_per_atom": -0.717, "energy_above_hull_meV_per_atom": 3, "cohesive_energy_eV_per_atom": 6.45, "band_gap_eV": 0.0, "states_at_fermi_level_per_eV_per_atom": 0.42, "unenhanced_sommerfeld_coefficient_mJ_per_K2_per_mol_of_atoms": 0.99, "density_g_per_cm3": 14.67, "volume_Å3_per_atom": 15.87, "magnetic_order": "antiferromagnetic", "kind_of_order_is_decided_in_this_method": true, "net_moment_μB_per_formula_unit": 0.0, "formation_energy_with_spin_orbit_eV_per_atom": -0.708, "band_gap_with_spin_orbit_eV": 0.0, "states_at_fermi_level_with_spin_orbit_per_eV_per_atom": 0.44, "dimensions_of_bonding": 3, "is_polar": false, "nearest_neighbours_Å": {"Mn–Pt": 2.74, "Nb–Nb": 2.81, "Pt–Pt": 2.81}, "neighbours": {"Nb1": "4 Nb at 2.81 Å and 8 Pt (4 at 2.83 and 4 at 2.85 Å) [cuboctahedron]", "Nb2": "4 Nb at 2.81 Å and 8 Pt (4 at 2.85 and 4 at 2.86 Å) [cuboctahedron]", "Mn": "8 Pt at 2.74 Å and 4 Mn at 2.81 Å [cuboctahedron]", "Pt1": "4 Pt at 2.81 Å and 8 Nb at 2.85 Å [cuboctahedron]", "Pt2": "4 Mn at 2.74 Å, 4 Pt at 2.81 Å and 4 Nb at 2.83 Å [cuboctahedron]", "Pt3": "4 Pt at 2.81 Å and 8 Nb (4 at 2.85 and 4 at 2.86 Å) [cuboctahedron]"}, "shortest_distances_of_other_pairs_Å": {"Nb–Mn": 3.89}, "lowest_mixture_of_other_formulas": [{"formula": "NbPt", "space_group": "P4/mmm", "share_of_atoms": 0.8, "formation_energy_eV_per_atom": -0.71, "structure_is_by_analogy": true}, {"formula": "MnPt", "space_group": "P4/mmm", "share_of_atoms": 0.2, "formation_energy_eV_per_atom": -0.76, "structure_is_from": "the Materials Project"}], "energy_above_that_mixture_meV_per_atom": 3}, "structure": {"cell": {"a": 2.812, "c": 20.078}, "sites": [["Nb", "2g", 0, 0, 0.1938], ["Nb", "2g", 0, 0, 0.398], ["Mn", "1a", 0, 0, 0], ["Pt", "1d", 0.5, 0.5, 0.5], ["Pt", "2h", 0.5, 0.5, 0.0937], ["Pt", "2h", 0.5, 0.5, 0.2954]], "relaxed_in": "r²SCAN", "before_relaxation": {"source": "a calculated one from the Alexandria database", "space_group": "P4/mmm", "cell": {"a": 2.843, "c": 20.081}, "sites": [["Nb", "2g", 0, 0, 0.193], ["Nb", "2g", 0, 0, 0.3978], ["Mn", "1a", 0, 0, 0], ["Pt", "1d", 0.5, 0.5, 0.5], ["Pt", "2h", 0.5, 0.5, 0.0933], ["Pt", "2h", 0.5, 0.5, 0.2952]]}}, "run_times": {"relaxation_and_ground_state": ["The learned potential PET-OMat, first guess at the structure, which DFT may not use (10 atoms): 8 s on 4 vCPUs (AMD EPYC).", "r²SCAN single point, 6 runs (10 atoms, spin-polarised): from 9 s (64 k-points) to 23 s (400 k-points, light settings) on 4 vCPUs (AMD EPYC), summing to 1.9 min.", "r²SCAN single point, 9 runs (spin-polarised): from 12 s (20 atoms, 144 k-points, light settings) to 56 s (40 atoms, 100 k-points, light settings) on 16 vCPUs (AMD EPYC), summing to 3.7 min.", "r²SCAN relaxation, 3 runs (spin-polarised): from 16 s (10 atoms, 242 k-points, 5 steps) to 48 s (20 atoms, 324 k-points, 4 steps) on 16 vCPUs (AMD EPYC), summing to 89 s.", "r²SCAN single point with band energies (20 atoms, 324 k-points, bands at 96 k-points, spin-polarised): 50 s on 16 vCPUs (AMD EPYC).", "r²SCAN single point with density of states (20 atoms, 50 k-points, 400-point k-mesh for the density of states, spin-polarised): 20 s on 16 vCPUs (AMD EPYC).", "r²SCAN+SOC single point with density of states (20 atoms, 50 k-points, 400-point k-mesh for the density of states): 60 s on 16 vCPUs (AMD EPYC).", "Together these used 2.1 vCPU-hours."]}}